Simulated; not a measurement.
{"material": "amorphous ZrO₂", "defect": "Hf in place of Zr", "method": "These results are calculated by density functional theory, in the hybrid HSE06 unless a key names another functional. The film is modelled by 6 periodic cells, with no surface, which were chosen from 12 for a low energy and a wide gap. First the learned potential PET-MAD-S 1.6 quenched them from the melt at about 70 K/ps, with springs to keep hot anions from pairing. r²SCAN then aged each by keeping whichever of over 100 local disturbances lowered it, and r²SCAN+rVV10 relaxed it to zero stress. Plain r²SCAN then relaxed its atoms once more. Each site is a random Zr atom of a cell. The film only relaxes about the defect, and isn't melted or annealed with it, so an impurity that was there during growth may be bonded otherwise. Our plane-wave PAW DFT code relaxed each charge at fixed volume and spin, first in r²SCAN (500 eV) from distorted starts and from the neighbouring charges' structures, and then in HSE06 (450 eV) from the best of those, at Γ. Spin–orbit coupling and zero-point motion are left out. Charged cells have Kumagai and Oba's correction, and vertical levels that of Gake et al., both in our own code, with the film's dielectric constants from perturbation theory in r²SCAN, at Γ in one to three of its cells.", "known_error": "In our tests, mostly on vacancies, H and main-group guests in oxides and nitrides, a site's thermodynamic level in HSE06 moved by 0.05 eV in VASP at the same structures (root mean square), by 0.2 in a cell four times as large, and by 0.2 with 60% more starts, which moved a mean of six sites by 0.1. Most hardly moved, and a few by 1 eV or more. Those starts moved HSE06's vertical levels by 0.4 eV, and formation energies in both HSE06 and r²SCAN by 0.2, apart from two sites in Si₃N₄. Where we compared them, HSE06's gaps of such cells lay from about 1.5 eV under measured ones (SiO₂ and AlN) to about 1 over (Nb₂O₅), so whether a level near an edge is in a real film's gap isn't settled.", "check_against_measurements": "In HSE06, eleven vertical levels in amorphous oxides were 0.9 eV from measured absorption, photoemission and detrapping energies (root mean square), which misses our bar of 0.6, though an absorption also has the attraction that these leave out. The error in a change was 1.2 eV, against 2.1 for predicting none. HSE06's thermodynamic levels in two silicate glasses failed against redox potentials in melts: under 80% of pairs were in order, and changes were worse than predicting none. A melt compensates each charge and these cells don't, and the errors follow the defect's charge, by about 1 eV for each unit.", "definitions": "A level is the Fermi level at which two relaxed charges are equal in energy, whatever barrier lies between them. A vertical level keeps the atoms of its first charge, and has no attraction between electron and hole. Each method's edges are its own highest filled and lowest empty levels of the same cell with nothing added. They can be tail states, and they and the film's own traps can lie on the miscoordinated atoms that a fast quench leaves. U is the level at which a charge gains an electron less that at which it loses one. It is given only at sites where every carrier is on or beside the defect, and the spin on the Hf changes in both steps with no bond between anions made or broken, so its mean needn't be the difference of the mean levels. A carrier counts as spread if under about half of it lies in a sphere of 15 atoms' volume. So small a cell can't hold a shallow, hydrogen-like state. A state with no unpaired electron is spin-restricted. Each method has its own state of each charge, which is the lowest that it found, except that one with a spread carrier has to be 0.7 eV lower to count, and one with a carrier trapped elsewhere 0.5 eV. Charges that weren't tried can be lower, as the film itself can trap further carriers. A bond is any contact within 0.45 Å of the covalent radii's sum that no third atom bridges at over 80°. Formation energies have the Fermi level at the method's own valence edge, and exchange atoms with hcp Hf and ω-Zr. They leave out what the glass itself gained, where undoing the defect shows a gain. If the Hf held all the change, its formal valence would be the charge plus 4. An atom's spin or share is that in its Voronoi cell.", "charges_tried": ["+1", "0", "−1"], "site": "2 of 6", "place_angstrom": [8.09, 9.03, 5.37], "bonds_of_the_Zr_that_was_there_in_r2scan": "O at 2.08, O at 2.09, O at 2.11, O at 2.11, O at 2.15, O at 2.19, O at 2.37 Å", "the_host_cells_atoms_by_number_of_bonds_in_r2scan": {"O": {"2": 3, "3": 43, "4": 26}, "Zr": {"5": 1, "6": 15, "7": 16, "8": 4}}, "structure_before_relaxing_made_from_the_r2scan_host": {"lattice_angstrom": [[10.861, 0.151, -0.11], [0.15, 10.76, 0.045], [-0.113, 0.045, 11.464]], "positions_angstrom": {"O1": [0.73, 4.31, 7.29], "O2": [6.19, 6.11, 2.67], "O3": [8.78, 1.59, 7.95], "O4": [4.35, 8.71, 2.46], "O5": [4.2, 3.57, 3.59], "O6": [9.13, 3.8, 9.23], "O7": [7.6, 9.47, 9.8], "O8": [1.07, 7.69, 3.89], "O9": [5.86, 8.81, 6.15], "O10": [7.68, 1.45, 10.52], "O11": [7.83, 4.8, 4.19], "O12": [6.76, 4.52, 10.33], "O13": [4.13, 9.44, 11.27], "O14": [4.54, 1.29, 11.32], "O15": [1.92, 7.58, 10.97], "O16": [0.41, 2.26, 9.18], "O17": [2.06, 2.89, 0.31], "O18": [6.11, 3.83, 1.19], "O19": [1.89, 5.22, 5.14], "O20": [6.24, 3.5, 5.52], "O21": [0.19, 0.56, 0.43], "O22": [4.6, 7.07, 7.99], "O23": [7.41, 7.14, 4.8], "O24": [0.77, 10.2, 3.79], "O25": [3.66, 10.44, 4.67], "O26": [0.07, 10.2, 6.84], "O27": [3.08, 10.4, 7.68], "O28": [3.69, 4.33, 6.91], "O29": [3.76, 1.9, 5.94], "O30": [10.2, -0.07, 9.42], "O31": [2.92, 2.02, 8.66], "O32": [1.68, 2.32, 4.25], "O33": [6.6, 6.89, 9.81], "O34": [0.8, 1.76, 6.66], "O35": [5.22, 6.02, 5.3], "O36": [10.17, 5.62, 4.28], "O37": [10.24, 1.79, 2.98], "O38": [8.07, 9.63, 7.39], "O39": [2.84, 6.3, 2.16], "O40": [9.06, 10.29, 1.9], "O41": [8.75, 6.04, 10.92], "O42": [6.71, 9.46, 3.83], "O43": [2.85, 5.44, 9.22], "O44": [2.15, 10.86, 10.16], "O45": [7.63, 2.49, 3.04], "O46": [9.8, 7.99, 6.16], "O47": [0.65, 5.04, 10.47], "O48": [8.58, 4.92, 1.79], "O49": [0.96, 8.74, 9.03], "O50": [7.55, 6.92, 7.42], "O51": [1.6, 6.89, 7.17], "O52": [6.26, 4.65, 7.89], "O53": [5.37, 1.07, 2.92], "O54": [9.03, 4.99, 6.86], "O55": [10.57, 6.73, 1.85], "O56": [10.1, 6.87, 8.51], "O57": [10.09, 3.06, 0.39], "O58": [6.09, 0.96, 6.67], "O59": [9.24, 8.35, 3.64], "O60": [0.41, 4.04, 2.4], "O61": [6.71, 10.44, 1.16], "O62": [7.72, 7.58, 1.28], "O63": [10.16, 8.82, 0.2], "O64": [8.83, 10.87, 4.72], "O65": [4.8, 6.33, 11.43], "O66": [9.67, 2.81, 5.3], "O67": [4.3, 3.73, 10.22], "O68": [3.55, 7.81, 4.91], "O69": [1.77, 8.99, 1.58], "O70": [2.76, 0.76, 2.15], "O71": [5.67, 1.89, 8.96], "O72": [5.43, 10.08, 8.53], "Zr73": [6.92, 5.76, 0.53], "Zr74": [5.48, 7.71, 4.08], "Zr75": [2.1, 3.29, 6.04], "Zr76": [3.45, 6.35, 6.39], "Zr77": [9.7, 1.86, 10.3], "Zr78": [2.2, 3.52, 9.95], "Zr79": [5.98, 2.73, 10.94], "Zr80": [10.01, 8.99, 7.95], "Zr81": [4.66, 10.47, 6.44], "Zr82": [8.51, 6.56, 3.11], "Zr83": [-0.11, 6.03, 6.3], "Zr84": [7.44, 0.43, 2.96], "Zr85": [0.94, 1.93, 1.68], "Zr86": [8.24, 5.58, 8.99], "Zr87": [4.92, 5.52, 9.45], "Zr88": [8.14, 9.26, 0.3], "Zr89": [9.41, 3.56, 3.41], "Zr90": [4.7, 10.61, 1.38], "Zr91": [6.38, 8.25, 8.31], "Zr92": [7.22, 0.53, 8.55], "Zr93": [1.25, 6.65, 9.27], "Zr94": [5.25, 2.88, 7.09], "Zr95": [7.05, 5.39, 6.02], "Zr96": [2.51, 9.1, 3.61], "Zr97": [10.63, 8.91, 2.32], "Zr98": [10.33, 5.08, 0.46], "Zr99": [10.6, 0.93, 4.9], "Zr100": [3.9, 0.38, 9.58], "Zr101": [9.94, 3.18, 7.4], "Zr102": [0.9, 9.53, 11.03], "Zr103": [3.56, 7.54, 0.77], "Zr104": [1.12, 0.43, 8.23], "Zr105": [6.09, 3.96, 3.24], "Zr106": [1.28, 5.77, 3.23], "Zr107": [3.61, 1.68, 3.81], "Hf108": [8.09, 9.03, 5.37]}}, "gap_in_hse06_ev": 5.35, "gap_in_r2scan_ev": 4.2, "levels": [{"charges": "+1/0", "above_valence_edge_in_hse06_ev": 0.71, "below_conduction_edge_in_hse06_ev": 4.64, "above_valence_edge_in_r2scan_ev": 0.1, "notes_on_hse06": ["Here the spin changes on the atoms beside the Hf, and hardly on the Hf itself."]}, {"charges": "0/−1", "above_valence_edge_in_hse06_ev": 4.63, "below_conduction_edge_in_hse06_ev": 0.72, "above_valence_edge_in_r2scan_ev": 3.8, "notes_on_hse06": ["Here a carrier lies mainly on the film's atoms beyond the defect's first neighbours at charge −1, in a trap that the film has anyway or that the defect made."]}], "vertical_levels": [{"from_charge": "+1", "to_charge": "0", "above_valence_edge_in_hse06_ev": 2.2, "below_conduction_edge_in_hse06_ev": 3.15}], "states_in_hse06": [{"charge": "+1", "unpaired_electrons": 1, "carriers": "on or beside the defect", "lowest_of_the_charges_tried_at_fermi_levels": "below 0.71 eV", "formation_energy_in_r2scan_ev": -0.28, "correction_included_in_hse06_ev": 0.15, "bonds_of_the_added_Hf": "O at 2.08, O at 2.08, O at 2.08, O at 2.10, O at 2.12, O at 2.25, O at 2.25 Å", "atoms_with_most_spin": [{"atom": "O59", "spin": 0.64, "from_the_added_atom_angstrom": 2.3, "bonds": "Zr at 2.08, Zr at 2.17, Hf at 2.25 Å"}, {"atom": "O40", "spin": 0.3, "from_the_added_atom_angstrom": 3.7, "bonds": "Zr at 2.08, Zr at 2.11, Zr at 2.18 Å"}], "other_minima": [{"uncorrected_energy_over_this_in_hse06_ev": -0.34, "unpaired_electrons": 1, "carriers": "some trapped elsewhere in the film"}, {"uncorrected_energy_over_this_in_hse06_ev": 0.05, "unpaired_electrons": 1}, {"uncorrected_energy_over_this_in_hse06_ev": 0.45, "unpaired_electrons": 1}], "unpaired_electrons_tried_in_either_method": [1], "starts": {"HSE06": 4, "r²SCAN": 8}, "largest_force_ev_per_angstrom": 0.016, "relaxed_positions_of_atoms_that_moved_over_0.15_angstrom": {"O40": [9.06, 10.07, 2.1]}}, {"charge": "0", "unpaired_electrons": 0, "lowest_of_the_charges_tried_at_fermi_levels": "above 0.71 eV and below 4.63 eV", "formation_energy_in_r2scan_ev": -0.18, "bonds_of_the_added_Hf": "O at 2.07, O at 2.07, O at 2.10, O at 2.10, O at 2.13, O at 2.17, O at 2.36 Å", "unpaired_electrons_tried_in_either_method": [0], "starts": {"HSE06": 1, "r²SCAN": 8}, "largest_force_ev_per_angstrom": 0.018, "relaxed_positions_of_atoms_that_moved_over_0.15_angstrom": {"O32": [1.77, 2.44, 4.21]}}, {"charge": "−1", "unpaired_electrons": 1, "carriers": "some trapped elsewhere in the film", "lowest_of_the_charges_tried_at_fermi_levels": "above 4.63 eV", "formation_energy_in_r2scan_ev": 3.62, "correction_included_in_hse06_ev": -0.02, "bonds_of_the_added_Hf": "O at 2.06, O at 2.06, O at 2.07, O at 2.11, O at 2.12, O at 2.14, O at 2.46 Å", "atoms_with_most_spin": [{"atom": "Zr100", "spin": 0.3, "from_the_added_atom_angstrom": 6.2, "bonds": "O at 2.04, O at 2.07, O at 2.08, O at 2.14, O at 2.21, O at 2.31 Å"}, {"atom": "Zr81", "spin": 0.28, "from_the_added_atom_angstrom": 4.0, "bonds": "O at 2.02, O at 2.06, O at 2.08, O at 2.14, O at 2.27, O at 2.33 Å"}], "other_minima": [{"uncorrected_energy_over_this_in_hse06_ev": 0.41, "unpaired_electrons": 1}], "unpaired_electrons_tried_in_either_method": [1], "starts": {"HSE06": 2, "r²SCAN": 8}, "largest_force_ev_per_angstrom": 0.018, "relaxed_positions_of_atoms_that_moved_over_0.15_angstrom": {"O5": [4.35, 3.52, 3.49], "O7": [7.94, 9.37, 9.66], "O13": [4.1, 9.28, 11.42], "O26": [-0.1, 10.2, 6.93], "O31": [2.87, 2.23, 8.47], "O32": [1.83, 2.51, 4.26], "Zr80": [9.83, 8.98, 8.14], "Zr100": [3.9, 0.64, 9.29]}}]}